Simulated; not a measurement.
{"formula": "Rb2CeUN4", "space_group": "P2/m", "property": "elastic stiffness", "method": {"name": "r²SCAN, from the stresses under strains of about 1% with the atoms relaxed, at 0 K", "program": "dft", "known_error": "In our tests of r²SCAN on semiconductors and insulators without moments, the bulk modulus was typically 6% from the measured one (167 crystals), and the shear modulus 4%, mostly too high (57)."}, "notes": ["The constants are the independent ones, in Voigt's notation, with x along a and y in the plane of a and b.", "The first three moduli are a polycrystal's, as Hill's means of Reuss's and Voigt's bounds, and they give the sound speeds and the Debye temperature. The hydrostatic bulk modulus is a single crystal's, in the limit of zero pressure. The minimum conductivity is Cahill's estimate of what vibrations alone would carry in the same solid fully disordered, at high temperature, and isn't the crystal's.", "An elastically stable crystal can still have unstable vibrations.", "The values leave out spin–orbit coupling.", "The remaining notes are on the crystal's structure and ground state.", "In our tests against measurement, r²SCAN bound U₂N₃ too strongly, by 0.12 to 0.15 eV per atom, though it had UN's formation energy right.", "The gap in r²SCAN is typically 20 to 30% too narrow, by our tests.", "With spin–orbit coupling a gap in r²SCAN is usually too narrow, so it needn't be nearer the real one than the gap without."], "caution": "Some of these results are doubtful; see the notes after them.", "values": {"bulk_modulus_GPa": 90.9, "shear_modulus_GPa": 38.5, "young_modulus_GPa": 101, "poisson_ratio": 0.31, "elastically_stable": true, "elastic_constants_GPa": {"C11": 231, "C12": 113, "C13": 24.7, "C22": 196, "C23": 23.0, "C33": 131, "C44": 23.1, "C55": 20.1, "C66": 45.6, "C15": 3.2, "C25": -4.3, "C35": -1.6, "C46": -6.0}, "density_g_per_cm3": 6.8, "hydrostatic_bulk_modulus_GPa": 84.0, "bulk_modulus_bounds_GPa": [84.0, 97.8], "shear_modulus_bounds_GPa": [32.8, 44.3], "universal_anisotropy_index": 1.9, "bulk_over_shear_modulus": 2.36, "young_moduli_along_x_y_z_GPa": [163, 138, 128], "linear_compressibilities_along_x_y_z_per_TPa": [2.06, 3.14, 6.7], "longitudinal_sound_speed_km_per_s": 4.57, "transverse_sound_speed_km_per_s": 2.38, "mean_sound_speed_km_per_s": 2.66, "debye_temperature_K": 300, "minimum_lattice_thermal_conductivity_W_per_m_K": 0.74}, "structure": {"cell": {"a": 6.145, "b": 3.609, "c": 6.957, "beta": 106.66}, "sites": [["Rb", "1a", 0, 0, 0], ["Rb", "1e", 0.5, 0.5, 0], ["Ce", "1f", 0, 0.5, 0.5], ["U", "1g", 0.5, 0, 0.5], ["N", "2m", 0.2489, 0, 0.6522], ["N", "2n", 0.2959, 0.5, 0.345]], "relaxed_in": "r²SCAN", "starting_structure": "a calculated one from the Alexandria database"}, "ground_state": {"method": "r²SCAN", "program": "dft", "energy_above_hull_meV_per_atom": 0, "magnetic_order": "none"}, "notes_on_the_results": {"notes": ["The crystal is so anisotropic that its polycrystal's shear modulus, and what follows from that, is only a rough guide."]}, "run_times": {"this_property": ["r²SCAN relaxation in a fixed cell for the elastic constants, 9 runs (8 atoms, 140 k-points): from 4 s (1 step) to 41 s (4 steps) on 16 vCPUs, summing to 1.8 min."]}}